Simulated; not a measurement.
{"formula": "LaPd4In3", "space_group": "R-3m", "property": "electric field gradients and quadrupole couplings", "method": {"name": "r²SCAN", "program": "our DFT code", "known_error": "In our tests on 74 crystals, 83 quadrupole couplings of various elements lay typically 10% from the measured ones, and within 25% four times in five, though small ones can be far off."}, "notes": ["The gradients are for atoms at rest. Vzz is the tensor's principal value of largest size. A coupling is the size of eQVzz/h, for the isotope's tabulated quadrupole moment Q (Stone, IAEA, INDC(NDS)-0833, 2021). A site's number counts its element's sites in the structure's order.", "Spin–orbit coupling is left out, which can move the gradients at and beside In. In our tests it moved some heavy elements' by next to nothing, and Bi's in Bi₂Se₃ by over half."], "caution": "Some of these results are doubtful; see the notes after them.", "values": {"sites": {"La": {"Vzz_1e21_V_per_m2": -5.16, "asymmetry": 0.0, "isotope": "139La", "quadrupole_coupling_size_MHz": 25.7, "highest_NQR_line_MHz": 5.51}, "Pd1": {"Vzz_1e21_V_per_m2": 0.53, "asymmetry": 0.0, "isotope": "105Pd", "quadrupole_coupling_size_MHz": 8.49, "highest_NQR_line_MHz": 2.55}, "Pd2": {"Vzz_1e21_V_per_m2": 3.11, "asymmetry": 0.0, "isotope": "105Pd", "quadrupole_coupling_size_MHz": 49.6, "highest_NQR_line_MHz": 14.9}, "In1": {"Vzz_1e21_V_per_m2": 2.68, "asymmetry": 0.0, "Vzz_axis": "along c (towards a neighbouring Pd)", "isotope": "115In", "quadrupole_coupling_size_MHz": 50.0, "highest_NQR_line_MHz": 8.33}, "In2": {"Vzz_1e21_V_per_m2": 8.85, "asymmetry": 0.0, "Vzz_axis": "along c (towards a neighbouring Pd)", "isotope": "115In", "quadrupole_coupling_size_MHz": 165, "highest_NQR_line_MHz": 27.5}}}, "structure": {"cell": {"a": 4.564, "c": 26.839}, "sites": [["La", "3a", 0, 0, 0], ["Pd", "6c", 0, 0, 0.1332], ["Pd", "6c", 0, 0, 0.3995], ["In", "3b", 0, 0, 0.5], ["In", "6c", 0, 0, 0.2426]], "relaxed_in": "r²SCAN", "starting_structure": "a calculated one from the Alexandria database"}, "ground_state": {"method": "r²SCAN", "program": "our DFT code", "energy_above_hull_meV_per_atom": 64, "magnetic_order": "none"}, "notes_on_the_results": {"notes": ["By Löwdin's projections, In1's p orbital along the axis of Vzz holds 0.64 electrons, and the two across it 0.73 each on average; In2's p orbital along the axis of Vzz holds 0.70 electrons, and the two across it 0.75 each on average. These counts move charge from anions to cations, so they compare only between sites with like neighbours, and to about 0.03 electron. In our tests an imbalance of under 0.2 electron followed the gradient poorly.", "The gradient at Pd1 and Pd2 is what is left of large parts that cancel. In our repeats of gradients over 0.3 × 10²¹ V/m² that passed our other checks, our DFT code's and VASP's sizes differed by over a quarter at 3 of 36 sites of Pd and 12 of 55 of Pt.", "At La, Pd1 and Pd2, a coarser mesh of k-points may change the gradient by up to a quarter, or by 0.04 × 10²¹ V/m² where it is small."]}, "run_times": {"this_property": ["Our DFT code, r²SCAN single point with electric field gradients, 2 runs (8 atoms): 7 s (1,372 k-points) and 11 s (2,700 k-points) on 16 vCPUs (AMD EPYC).", "Our DFT code, r²SCAN single point (8 atoms, 578 k-points): 60 s on 4 vCPUs (Intel Xeon).", "Together these used 8.8 vCPU-minutes."]}}